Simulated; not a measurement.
{"formula": "Ti2Ni2GaSb", "space_group": "I-42d", "property": "point defect", "of": {"defect": "O on Sb's site"}, "method": {"name": "HSE06 supercell at one k-point, with the atoms held where r²SCAN left them after a search in PBEsol, and corrected for its size", "program": "VASP 6.6.1, with our DFT code for the band gap and the permittivities, and pydefect 0.10.1 for the correction"}, "notes": ["Charges from +1 to −3 were calculated, in a supercell of 60 atoms whose images lie 10.8 Å apart. There, at one mean-value k-point, away from Γ, VASP relaxed 23 defect structures with PBEsol, and then, with r²SCAN, the best at each charge that the defect held. A relaxation stops, often at its first step in the second functional, once it is predicted to gain under 4 meV more in the first or 8 meV in the second, and that gain is counted. One that runs out of steps may have up to 50 meV left. The size correction (after Kumagai and Oba) uses a static permittivity of 28 to 29 by axis.", "Only the nearest neighbours are listed, so longer bonds may be left out.", "The remaining notes are on the crystal's structure and ground state.", "In an intermetallic compound, boride, carbide or silicide of a transition metal, the gap in r²SCAN can be too wide as well as too narrow."], "caution": "Some of these results are doubtful; see the notes after them.", "structure": {"cell": {"a": 5.783, "c": 11.537}, "sites": [["Ti", "8c", 0, 0, 0.2422], ["Ni", "8d", 0.2453, 0.25, 0.125], ["Ga", "4a", 0, 0, 0], ["Sb", "4b", 0, 0, 0.5]], "relaxed_in": "r²SCAN", "starting_structure": "a calculated one from the Open Quantum Materials Database"}, "values": {"host_band_gap_eV": 0.71}, "ground_state": {"method": "r²SCAN", "program": "our DFT code", "energy_above_hull_meV_per_atom": 0, "magnetic_order": "none"}, "notes_on_the_results": {"notes": ["VASP then ran HSE06 on five of the defect's structures and on the perfect cell, with the atoms held. Those are the states that were stable in r²SCAN or might become so, and the hybrid hasn't tested any other charge. The valence-band top is the perfect cell's highest level, moved by r²SCAN's step from its k-point to the true top, and the gap of 0.7 eV is HSE06's by our DFT code. These values leave out spin–orbit coupling, which hardly changes the ground state's gap.", "The study in r²SCAN has these doubts. At a charge of 0 the search missed a lower structure, that of the next charge, so its energy and levels aren't settled. That charge may be the lowest in mid-gap, so the energy there isn't settled. The hybrid ran only on its structures, so a level beside a charge of 0 isn't settled here either.", "As the Fermi level rises through the gap, the defect's charge seems to go from +1 to 0, then −1. (+1/0) isn't settled, and came out 0.43 eV above the valence-band top and 0.28 eV below the conduction-band bottom. (0/−1) isn't settled, and came out 0.46 eV above the valence-band top and 0.25 eV below the conduction-band bottom.", "Counting from the valence-band top, the study from r²SCAN's energies, in the same gap, has (+1/−1) at 0.43 eV. Not all of that study's levels are settled.", "At a charge of +1, it has 1 Ni at 1.84 Å and 2 Ti at 1.92 to 1.95 Å, where Sb had 4 Ni at 2.52 Å and 6 Ti at 2.89 to 2.97 Å (of which 4 Ti are now 3.29 to 4.47 Å away and 3 Ni are now 2.95 to 4.03 Å away), and lies 1.8 Å off the site. At a charge of 0, with one unpaired electron, it has 1 Ni at 1.84 Å and 2 Ti at 1.92 to 1.95 Å, where Sb had 4 Ni at 2.52 Å and 6 Ti at 2.89 to 2.97 Å (of which 4 Ti are now 3.19 to 4.44 Å away and 3 Ni are now 3.01 to 4.03 Å away), and lies 1.7 Å off the site. At a charge of −1, it has 3 Ti at 1.93 to 3.05 Å and 2 Ni at 1.96 to 2.71 Å, where Sb had 4 Ni at 2.52 Å and 6 Ti at 2.89 to 2.97 Å (of which 3 Ti are now 3.49 to 3.98 Å away and 2 Ni are now 2.81 to 3.77 Å away), and lies 1.4 Å off the site.", "In r²SCAN another spin lay about as low at a charge of −1. The hybrid wasn't run with that spin, so such a charge may be more stable than it seems here."], "on_the_method": {"known_error": "Twenty donors' levels were 0.13 eV from measured ones on average, but the eight deeper than 0.1 eV were 0.3 off and the worst 1.2."}}, "run_times": {"this_property": ["Our DFT code, r²SCAN single point (12 atoms, 75 k-points): 10 s on 4 vCPUs (AMD EPYC).", "Our DFT code, HSE06 single point with band energies (12 atoms, 75 k-points, bands at 2 k-points): 1.9 min on 16 vCPUs (AMD EPYC).", "Our DFT code, r²SCAN single point with band energies (12 atoms, 5×5×5 k-mesh, bands at 4 k-points): 13 s on 4 vCPUs (AMD EPYC).", "Our DFT code, r²SCAN DFPT Γ-point phonons, permittivity and Born charges with their ground state (12 atoms, 200 k-points, further k-points of its own for the field's response): 89 s on 16 vCPUs (AMD EPYC).", "pydefect, finite-size charge corrections, 28 runs: 2 to 3 s each on 4 vCPUs, summing to 67 s.", "Its runs, timed or not, include those on the perfect crystal, and the semilocal search for the defect's structures."]}}